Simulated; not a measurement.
{"property": "binding energies and charge levels of a defect pair", "host": "α-quartz SiO₂", "formula": "SiO2", "space_group": "P3_221", "defect": "S on a site of O next to a vacancy of Si", "symbol": "S_O–v_Si", "method": "The defects' values and the gaps are calculated by DFT, and not measured. The main ones are the hybrid HSE06's, with PBE0's and r²SCAN's beside them where those were obtained. The program is the DFT code, a plane-wave PAW code, at 420 eV, with one mean-value k-point in each supercell. In every functional the cell is held at r²SCAN's lattice, and the host's sites and the distances between them are r²SCAN's. At each charge r²SCAN relaxed many starts in the small cell (sites, bonds made or broken, spins and random moves), and the best of those in the main cell. HSE06 then relaxed the best few at the charges that might be stable, with further starts where a carrier might settle on one atom. PBE0, whose gap is wider, relaxed HSE06's lowest states again. Charged cells have Kumagai and Oba's correction (Phys. Rev. B 89, 195205), by our own code, with the static permittivity. Band edges are the perfect crystal's in the same functional, a hybrid's from a coarse mesh plus r²SCAN's change to a fine one, and they aren't shifted to the measured gap. As a check of the size, r²SCAN's lowest structures were relaxed again in the large cell. There is no spin–orbit coupling, dispersion term or vibrational energy. Each run's spin is collinear and fixed. Open shells with no net spin were tried only on dangling bonds in a covalent crystal, or where some moments had turned over by themselves. Holes on separate anions were mostly tried only with parallel spins, so their net spin is undecided.", "known_error": "Against 60 measured levels of pairs, most of them in Si and none a deep one in an oxide, this method's HSE06 missed by 0.09 eV on average and by at most 0.42, so close levels or spins may be in the wrong order, and 14 of the 60 came out metastable or at or beyond a band's edge. Against 18 measured binding energies HSE06 missed by 0.21 eV on average and by at most 0.74, nearly always binding too strongly. Other functionals' values weren't checked against measurements. Levels in wide-gap oxides and nitrides are probably less sure, since they move with the share of exact exchange. The large cell moved about 95% of r²SCAN's levels and bindings by 0.09 eV or less, though it tends to move a layered host's further. Searching 61 defects again, with three times the random moves, found a lower state in HSE06 for 5 of them, by 0.2 to 0.5 eV, and at 7 of 183 stable charges.", "definitions": "The two parts are nearest neighbours of their kinds of site, and an interstitial lies beside its partner or on an atom beside it. A binding energy is the separate parts' energy less the pair's, so it's positive where they attract. At a fixed charge the parts share it in the cheapest way that their counted states allow, which may leave a hole (h⁺) or an electron (e⁻) to the crystal. At a given Fermi level each has its own stable charge, and electrons come and go at that level. A neutral defect is the lowest of its neutral state and its charged ones with their carriers given to the crystal, at the band's edge or self-trapped. Each charge has the lowest sites, shape and spin that were found for it, so a level may join states on unlike sites. Levels are thermodynamic. Stable charges, structures and unlabelled values are HSE06's. A level at or just beyond an edge is of a localised state, and may lie inside the real gap, above all where HSE06's is too narrow. Another functional's values are for the same charges, from its own valence band, and may lie outside its own gap. They're left out where no such state was obtained in it, or its lowest isn't counted. A state isn't counted if a carrier has over 30% of its weight spread on the far half of the atoms, so shallow, hydrogen-like levels are missing, and such a donor or acceptor shows as charged across the gap. Nor is one in which the host breaks down at an extreme charge, by joining its anions with more holes than the parts bring or by further atoms leaving their sites, though most that have a milder charge's shape do count, as do most pairs with v_O at +2. Such states weren't searched in full. A state's energy is its cell's less the perfect cell's, with its electrons exchanged at the valence band's top and no reservoir for its atoms. Its nearest atoms are in Å from its middle. An atom's moment is the spin in its share of the cell, which can be a neighbour's dangling bond's. A small v is a vacancy.", "notes_with_values_in_HSE06_unless_they_name_another_method": ["Some of these results are doubtful; see the notes after them."], "band_gap_eV": {"HSE06": 7.78, "PBE0": 8.55, "r2SCAN": 6.6}, "binding_energies": {"at_fixed_charge": [{"reaction": "S_O(+2) + v_Si(0) → S_O–v_Si(+2)", "doubt": "Undecided, since in HSE06 it would move by -1.8 eV with the rearranged states that aren't counted.", "binding_eV": {"HSE06": 12.84, "PBE0": 12.85, "r2SCAN": 12.79}}, {"reaction": "S_O(0) + v_Si(0) → S_O–v_Si(0)", "binding_eV": {"HSE06": 6.76, "PBE0": 6.76, "r2SCAN": 6.76}}, {"reaction": "S_O(0) + v_Si(-2) → S_O–v_Si(-2)", "binding_eV": {"HSE06": 4.42, "PBE0": 4.42, "r2SCAN": 4.4, "r2SCAN_in_the_large_cell": 4.36}}, {"reaction": "S_O(0) + v_Si(-4) → S_O–v_Si(-4)", "binding_eV": {"HSE06": 1.4, "PBE0": 1.4, "r2SCAN": 1.48, "r2SCAN_in_the_large_cell": 1.27}}], "by_fermi_level_in_HSE06": [{"fermi_level": "the valence band's top", "reaction": "S_O(+2) + v_Si(0) → S_O–v_Si(+2)", "doubt": "Undecided, since in HSE06 it would move by -4.3 eV with the rearranged states that aren't counted.", "binding_eV": {"HSE06": 12.84}}, {"fermi_level": "mid-gap", "reaction": "S_O(0) + v_Si(0) → S_O–v_Si(0)", "binding_eV": {"HSE06": 6.76}}, {"fermi_level": "the conduction band's bottom", "reaction": "S_O(0) + v_Si(-4) → S_O–v_Si(-4)", "binding_eV": {"HSE06": 1.4}}], "between_neutral_defects_in_HSE06": {"binding_eV": {"HSE06": 6.76}, "with_their_carriers_in_the_crystal": []}}, "stable_charges_in_HSE06": [2, 0, -2, -4], "charge_transition_levels": [{"transition": "(+2/0)", "above_valence_band_eV": {"HSE06": 3.84, "PBE0": 4.23, "r2SCAN": 2.93, "r2SCAN_in_the_large_cell": 2.8}, "below_conduction_band_in_HSE06_eV": 3.95}, {"transition": "(0/-2)", "above_valence_band_eV": {"HSE06": 5.43, "PBE0": 5.83, "r2SCAN": 4.5, "r2SCAN_in_the_large_cell": 4.62}, "below_conduction_band_in_HSE06_eV": 2.35}, {"transition": "(-2/-4)", "above_valence_band_eV": {"HSE06": 6.92, "PBE0": 7.32, "r2SCAN": 5.94, "r2SCAN_in_the_large_cell": 5.87}, "below_conduction_band_in_HSE06_eV": 0.86}], "levels_of_metastable_charges_between": [{"transition": "(+2/+1)", "above_valence_band_eV": {"HSE06": 4.97, "r2SCAN": 3.95}, "below_conduction_band_in_HSE06_eV": 2.81}, {"transition": "(+1/0)", "above_valence_band_eV": {"HSE06": 2.7, "r2SCAN": 1.92}, "below_conduction_band_in_HSE06_eV": 5.08}, {"transition": "(0/-1)", "above_valence_band_eV": {"HSE06": 5.61, "r2SCAN": 4.55}, "below_conduction_band_in_HSE06_eV": 2.18}, {"transition": "(-1/-2)", "above_valence_band_eV": {"HSE06": 5.26, "r2SCAN": 4.44}, "below_conduction_band_in_HSE06_eV": 2.52}, {"transition": "(-2/-3)", "above_valence_band_eV": {"HSE06": 7.33, "r2SCAN": 6.23}, "below_conduction_band_in_HSE06_eV": 0.45}, {"transition": "(-3/-4)", "above_valence_band_eV": {"HSE06": 6.52, "r2SCAN": 5.65}, "below_conduction_band_in_HSE06_eV": 1.27}], "parts_alone": {"S_O": {"stable_charges_in_HSE06": [2, 1, 0], "charge_transition_levels": [{"transition": "(+2/+1)", "above_valence_band_eV": {"HSE06": 0.05, "PBE0": 0.44, "r2SCAN": -0.95, "r2SCAN_in_the_large_cell": -1.18}, "below_conduction_band_in_HSE06_eV": 7.74}, {"transition": "(+1/0)", "above_valence_band_eV": {"HSE06": 1.55, "PBE0": 1.94, "r2SCAN": 0.78, "r2SCAN_in_the_large_cell": 0.77}, "below_conduction_band_in_HSE06_eV": 6.23}], "levels_at_or_just_beyond_an_edge_in_HSE06": [{"transition": "(0/-1)", "above_valence_band_eV": {"HSE06": 8.1, "PBE0": 8.5, "r2SCAN": 7.15, "r2SCAN_in_the_large_cell": 7.15}, "below_conduction_band_in_HSE06_eV": -0.31, "below_conduction_band_in_PBE0_eV": 0.05}]}, "v_Si": {"stable_charges_in_HSE06": [0, -2, -3, -4], "charge_transition_levels": [{"transition": "(0/-2)", "above_valence_band_eV": {"HSE06": 4.26, "PBE0": 4.66, "r2SCAN": 3.32}, "below_conduction_band_in_HSE06_eV": 3.52}, {"transition": "(-2/-3)", "above_valence_band_eV": {"HSE06": 5.4, "PBE0": 5.79, "r2SCAN": 4.24, "r2SCAN_in_the_large_cell": 4.29}, "below_conduction_band_in_HSE06_eV": 2.39}, {"transition": "(-3/-4)", "above_valence_band_eV": {"HSE06": 5.43, "PBE0": 5.83, "r2SCAN": 4.71, "r2SCAN_in_the_large_cell": 4.36}, "below_conduction_band_in_HSE06_eV": 2.35}], "levels_of_metastable_charges_between": [{"transition": "(0/-1)", "above_valence_band_eV": {"HSE06": 4.34, "PBE0": 4.73, "r2SCAN": 3.29}, "below_conduction_band_in_HSE06_eV": 3.44}, {"transition": "(-1/-2)", "above_valence_band_eV": {"HSE06": 4.19, "PBE0": 4.59, "r2SCAN": 3.35, "r2SCAN_in_the_large_cell": 3.59}, "below_conduction_band_in_HSE06_eV": 3.59}]}}, "states": [{"method": "HSE06", "charge": 2, "stable_for_fermi_levels_eV": [0.0, 3.84], "net_spin_μB": 0, "structure": "One Si lies between the sites, with 4 O at 1.58 to 1.81 Å. One S lies between the sites, with 3 O at 1.53 to 1.55 Å. A 2-fold site of O is empty, 2.98 Å from the Si and 2.84 Å from the S. A 4-fold site of Si is empty, 4.40 Å from the Si and 1.26 Å from the S. A 4-fold site of Si is empty, 1.36 Å from the Si and 4.20 Å from the S. Those two atoms are 5.49 Å apart.", "energy_eV": {"HSE06": 303.007}, "of_which_Kumagai_Oba_correction_eV": 1.195, "nearest_atoms": ["Si -1.45 1.65 -1.77", "S 0.91 -2.10 1.47", "O -0.31 -1.21 1.71", "O 0.94 -2.11 -0.08", "O 2.06 -1.13 1.80", "O -1.81 2.29 -0.38", "O -1.85 0.12 -1.85", "O 0.06 1.84 -2.24", "O -2.39 2.61 -2.98"]}, {"method": "HSE06", "charge": 1, "stable_for_fermi_levels_eV": null, "net_spin_μB": 1, "structure": "One Si lies between the sites, with 4 O at 1.58 to 1.82 Å. One S lies between the sites, with 2 O at 1.57 to 1.58 Å. A 2-fold site of O is empty, 2.96 Å from the Si and 2.97 Å from the S. A 4-fold site of Si is empty, 4.38 Å from the Si and 1.41 Å from the S. A 4-fold site of Si is empty, 1.35 Å from the Si and 4.34 Å from the S. Those two atoms are 5.61 Å apart. Its largest moments, in μB, are 0.52 on S and 0.29 on O.", "energy_eV": {"HSE06": 307.976}, "of_which_Kumagai_Oba_correction_eV": 0.281}, {"method": "HSE06", "charge": 0, "stable_for_fermi_levels_eV": [3.84, 5.43], "net_spin_μB": 0, "structure": "One S lies between the sites, with 2 O at 1.60 Å and 1 Si at 2.49 Å. A 4-fold site of Si is empty, 1.35 Å from the S. A 2-fold site of O is empty, 1.27 Å from the S. The two empty sites are 1.62 Å apart. Of the host's other atoms, these have drawn together: O–Si from 3.53 to 1.78 Å.", "energy_eV": {"HSE06": 310.679}, "of_which_Kumagai_Oba_correction_eV": 0, "nearest_atoms": ["S 0.28 -0.63 0.03", "Si -1.76 0.70 0.55", "O 1.33 0.50 0.47", "O 0.42 -0.64 -1.56", "O -0.94 1.68 -0.68", "O -2.22 -0.70 1.57", "O -1.63 1.67 1.83"]}, {"method": "HSE06", "charge": -1, "stable_for_fermi_levels_eV": null, "net_spin_μB": 1, "structure": "One O lies between the sites, with 2 Si at 1.61 to 1.80 Å. One S lies 0.99 Å from a 2-fold site of O, with 1 O at 1.63 Å and 1 Si at 2.26 Å. A 2-fold site of O is empty, 1.04 Å from the O and 2.97 Å from the S. A 4-fold site of Si is empty, 1.81 Å from the O and 1.48 Å from the S. The two empty sites are 1.61 Å apart. Those two atoms are 2.75 Å apart. Its largest moments, in μB, are 0.56 on S and 0.29 on O.", "energy_eV": {"HSE06": 316.284}, "of_which_Kumagai_Oba_correction_eV": 0.373}, {"method": "HSE06", "charge": -2, "stable_for_fermi_levels_eV": [5.43, 6.92], "net_spin_μB": 0, "structure": "One O lies between the sites, with 2 Si at 1.60 to 1.78 Å. One S lies 0.88 Å from a 2-fold site of O, with 1 O at 1.69 Å and 1 Si at 2.13 Å. A 2-fold site of O is empty, 1.05 Å from the O and 3.19 Å from the S. A 4-fold site of Si is empty, 1.80 Å from the O and 1.81 Å from the S. The two empty sites are 1.61 Å apart. Those two atoms are 2.83 Å apart.", "energy_eV": {"HSE06": 321.547}, "of_which_Kumagai_Oba_correction_eV": 1.44, "nearest_atoms": ["O -0.75 0.85 -0.16", "S 0.19 -1.42 1.24", "Si -0.95 1.43 -1.64", "O 1.55 -0.54 0.76", "Si -1.54 -0.20 1.03", "O 0.55 -1.34 -1.92", "O 0.29 2.01 -2.58", "O -1.75 0.85 2.28", "O -0.55 3.60 -4.61"], "next_state_found": {"method": "HSE06", "higher_by_eV": {"HSE06": 0.29}, "net_spin_μB": 0, "structure": "One S lies between the sites, with 1 O at 1.70 Å and 1 Si at 2.13 Å. A 4-fold site of Si is empty, 1.70 Å from the S. A 2-fold site of O is empty, 1.21 Å from the S. The two empty sites are 1.62 Å apart. Of the host's other atoms, these have drawn together: O–Si from 3.53 to 1.77 Å."}}, {"method": "HSE06", "charge": -3, "stable_for_fermi_levels_eV": null, "net_spin_μB": 1, "structure": "One O lies between the sites, with 2 Si at 1.60 to 1.81 Å. One S lies 0.63 Å from a 2-fold site of O, with 1 Si at 2.05 Å and 1 O at 2.33 Å. A 4-fold site of Si is empty, 2.88 Å from the O and 1.38 Å from the S. A 2-fold site of O is empty, 1.46 Å from the O and 2.22 Å from the S. The two empty sites are 1.61 Å apart. Those two atoms are 3.48 Å apart. Of the host's other atoms, these have drawn together: Si–Si from 3.06 to 2.48 Å. Its largest moments, in μB, are 0.59 on S and 0.26 on O.", "energy_eV": {"HSE06": 328.88}, "of_which_Kumagai_Oba_correction_eV": 3.128}, {"method": "HSE06", "charge": -4, "stable_for_fermi_levels_eV": [6.92, 7.78], "net_spin_μB": 0, "structure": "One Si lies between the sites, with 4 O at 1.60 to 1.62 Å. One O lies between the sites, with 2 Si at 1.60 to 1.61 Å. One O lies between the sites, with 2 Si at 1.58 to 1.81 Å. One S lies 0.40 Å from a 2-fold site of O, with 1 Si at 1.99 Å. A 4-fold site of Si is empty, 1.78 Å from the Si, 2.42 Å from the O and 5.10 Å from the O. A 2-fold site of O is empty, 1.80 Å from the Si, 1.11 Å from the O and 3.68 Å from the O. A 2-fold site of O is empty, 2.65 Å from the Si, 1.58 Å from the O and 1.43 Å from the O. A 4-fold site of Si is empty, 2.70 Å from the Si, 2.46 Å from the O and 2.69 Å from the O.", "energy_eV": {"HSE06": 335.397}, "of_which_Kumagai_Oba_correction_eV": 5.342, "nearest_atoms": ["Si 0.23 -1.21 -0.41", "O -0.17 0.16 0.30", "O 1.24 1.98 1.84", "S -1.79 -0.13 -2.76", "Si 0.32 1.67 0.59", "O 1.40 -1.87 0.49", "O -1.01 -2.24 -0.48", "O 0.85 -1.06 -1.90", "Si 1.35 3.09 3.26", "O 0.50 -1.42 3.36", "Si -3.51 -0.73 -3.54", "O 3.57 -0.60 2.05"], "next_state_found": {"method": "HSE06", "higher_by_eV": {"HSE06": 0.52}, "net_spin_μB": 0, "structure": "One O lies between the sites, with 2 Si at 1.60 to 1.80 Å. One S lies 0.58 Å from a 2-fold site of O, with 1 Si at 1.98 Å. A 4-fold site of Si is empty, 2.88 Å from the O and 1.60 Å from the S. A 2-fold site of O is empty, 1.45 Å from the O and 2.31 Å from the S. The two empty sites are 1.61 Å apart. Those two atoms are 3.58 Å apart. Of the host's other atoms, these have drawn together: Si–Si from 3.06 to 2.49 Å."}}], "search": {"charges_tried": [-6, -5, -4, -3, -2, -1, 0, 1, 2, 3, 4], "r2SCAN_relaxations_in_the_small_cell": 563, "r2SCAN_relaxations_in_the_main_cell": 76, "HSE06_relaxations": 24}, "host_crystal": {"lattice": "relaxed in r²SCAN", "primitive_cell_Å": ["4.9208 0.0000 0.0000", "-2.4604 4.2615 0.0000", "0.0000 0.0000 5.4165"], "atoms_Å": ["Si 2.3079 0.0000 3.6110", "Si -1.1539 1.9987 1.8055", "Si 1.3064 2.2628 0.0000", "O -1.0889 3.1153 2.9720", "O 0.3069 1.7608 1.1665", "O 0.7820 3.6469 4.7775", "O 3.2424 0.6146 2.4444", "O 1.3715 1.1462 4.2499", "O 2.7673 2.5007 0.6389"], "static_permittivity_in_r2SCAN_xx_yy_zz": [4.4, 4.4, 4.6], "supercells": {"small": {"atoms": 72, "nearest_image_Å": 10.1}, "main": {"atoms": 144, "nearest_image_Å": 13, "matrix": [[-2, 1, 0], [-2, -3, 0], [2, 1, 2]], "k_point": [0.23, -0.23, -0.25]}, "large": {"atoms": 288, "nearest_image_Å": 16.9}}}, "notes_on_the_results": {"notes_with_values_in_HSE06_unless_they_name_another_method": ["S_O–v_Si(-4) has a charge correction of 5.3 eV, so its energy is less sure.", "S_O–v_Si(-4) fits a point charge poorly, so its correction may be off by 0.3 eV, by a rough estimate.", "S_O(+2) moves, in r²SCAN, by +0.23 eV in the large cell, so its energy isn't converged with the size.", "As the cell gives it, S_O would also take the charge -2 within 0.3 eV of the conduction band. That isn't counted, as those electrons may be the host's own, and so may those of any level as near to that band.", "S_O(-2) has a state in which atoms of the host have left their sites to take the further electrons, which isn't counted. It would lie under the more positive charges for a Fermi level above 7.66 eV.", "S_O(+2) has a state in which atoms of the host have joined or left their sites, which isn't counted, whether the host or a guest holds the further holes. It would lie under the less positive charges for a Fermi level below 0.45 eV. The state that is given lies 0.40 eV above it.", "S_O(+3) has a state in which atoms of the host have joined or left their sites, which isn't counted, whether the host or a guest holds the further holes. It would lie under the less positive charges for a Fermi level below 0.45 eV.", "S_O(+4) has a state in which atoms of the host have joined or left their sites, which isn't counted, whether the host or a guest holds the further holes. It would lie under the less positive charges for a Fermi level below 0.17 eV.", "v_Si(-2) has more of the host's atoms off their sites than at -4, so its further carriers may be held by the rearranged host as much as by the defect.", "v_Si(-3) has a charge correction of 3.2 eV, so its energy is less sure.", "v_Si(-3) fits a point charge poorly, so its correction may be off by 0.3 eV, by a rough estimate.", "v_Si(-4) moves, in r²SCAN, by -0.25 eV in the large cell, so its energy isn't converged with the size.", "v_Si(-4) has a charge correction of 5.5 eV, so its energy is less sure.", "v_Si(-4) fits a point charge poorly, so its correction may be off by 0.4 eV, by a rough estimate.", "v_Si(+1) has a state in which atoms of the host have joined or left their sites to take the further holes, which isn't counted. It would lie under the less positive charges for a Fermi level below 1.34 eV.", "v_Si(+2) has a state in which atoms of the host have joined or left their sites to take the further holes, which isn't counted. It would lie under the less positive charges for a Fermi level below 1.71 eV."]}, "run_times": ["search of many r²SCAN relaxations, four at a time, in the small cell, 16 runs (71 to 72 atoms): 568 to 1,796 s each on 16 vCPUs (AMD EPYC).", "r²SCAN relaxation, in the main cell, 77 runs: 29 to 323 s each on 8 vCPUs (AMD EPYC, Intel Xeon).", "HSE06 band edges, in the primitive cell (9 atoms): 14 s on 32 vCPUs (AMD EPYC).", "r²SCAN band edges, in the primitive cell, 2 runs (9 atoms): 5 to 16 s each on 32 vCPUs (AMD EPYC).", "HSE06 relaxation, in the main cell, 25 runs: 5 to 16 s each on one H100.", "r²SCAN relaxation, in the large cell: 27 s on 32 vCPUs (AMD EPYC).", "r²SCAN relaxation, in the large cell, 4 runs: 6 s each on one H100.", "PBE0 relaxation, in the main cell, 5 runs: 5 to 6 s each on one H100.", "PBE0 band edges, in the primitive cell (9 atoms): 12 s on 32 vCPUs (AMD EPYC)."]}